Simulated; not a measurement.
{"formula": "Sn(SH)I", "space_group": "C2/m", "property": "orbital make-up of the electronic states", "method": {"name": "r²SCAN+rVV10, with Löwdin's projections of the states", "program": "our DFT code", "known_error": "In our tests on 61 crystals, our DFT code and VASP agreed within 0.05 eV on a centre and 1 point on a share nine times in ten, but another choice of orbitals often changes a share by 10 to 60% of itself, and typically moves a centre by 0.1 eV, or by 0.3 for an early metal's d and 0.7 for a metal's p."}, "notes": ["Our DFT code projects the states on free atoms' orbitals, made orthogonal by Löwdin's method, and our own script averages over energy, so counts and shares are approximate.", "A shell's centre is the mean energy of the middle 80% of its filled states, over all its element's atoms, and its marks are the means around their 10% and 90% points. Its count includes its share of the bonds, so a formally empty shell has one too.", "The shares of the highest filled and the lowest empty state are means over any states that are degenerate with them. Those within 0.3 eV can differ, since a flatter band nearby can outweigh that state.", "The rest of the states lies in shells that aren't named, such as most elements' outer s, or in no orbital, as between the atoms.", "These states are calculated without spin–orbit coupling, which would split I 5p and Sn 5p.", "The remaining notes are on the crystal's structure and ground state.", "The gap in r²SCAN+rVV10 is typically 20 to 30% too narrow, by our tests."], "structure": {"cell": {"a": 12.116, "b": 4.294, "c": 8.982, "beta": 119.62}, "sites": [["Sn", "4i", 0.1964, 0, 0.2091], ["H", "4i", 0.0872, 0, 0.6175], ["S", "4i", 0.1824, 0, 0.5807], ["I", "4i", 0.4176, 0, 0.1458]], "relaxed_in": "r²SCAN+rVV10", "starting_structure": "a calculated one, made by putting other elements into a structure from the Materials Project or the Crystallography Open Database and relaxing it with the learned potential PET-OMat"}, "values": {"filled_shells": {"Sn 5s": {"electrons_per_atom": 1.9, "centre_eV": -5.18, "lower_mark_eV": -7.5, "upper_mark_eV": -0.4}, "Sn 5p": {"electrons_per_atom": 1.6, "centre_eV": null, "lower_mark_eV": null, "upper_mark_eV": -1.0}, "H 1s": {"electrons_per_atom": 0.5, "centre_eV": -5.24, "lower_mark_eV": -6.6, "upper_mark_eV": -3.6}, "S 3p": {"electrons_per_atom": 4.5, "centre_eV": -3.02, "lower_mark_eV": null, "upper_mark_eV": -0.6}, "I 5p": {"electrons_per_atom": 5.3, "centre_eV": -1.76, "lower_mark_eV": -3.9, "upper_mark_eV": -0.6}}, "shares_within_0.3_eV_of_the_valence_band_top_percent": {"S 3p": 36, "I 5p": 33, "Sn 5s": 22, "Sn 5p": 6, "the rest": 2}, "shares_within_0.3_eV_of_the_conduction_band_bottom_percent": {"Sn 5p": 71, "S 3p": 6, "H 1s": 4, "I 5p": 3, "Sn 5s": 3, "the rest": 12}, "shares_of_the_highest_filled_state_percent": {"I 5p": 36, "S 3p": 31, "Sn 5s": 25, "Sn 5p": 6, "the rest": 2}, "shares_of_the_lowest_empty_state_percent": {"Sn 5p": 72, "S 3p": 5, "H 1s": 4, "Sn 5s": 3, "I 5p": 2, "the rest": 13}}, "ground_state": {"method": "r²SCAN+rVV10", "program": "our DFT code", "energy_above_hull_meV_per_atom": 33, "magnetic_order": "none"}, "notes_on_the_results": {"notes": ["Part of Sn 5p lies far down, among the s bands, which pull its lower mark down to −11.3 eV, and can pull its centre too, which comes out at −3.41 eV, so neither is given as a value.", "Part of S 3p lies far down, among the s bands, which pull its lower mark down to −6.2 eV, so that isn't given as a value.", "Energies are from the valence-band top, and states are counted down to −12 eV, or −17 for Sn 5s, Sn 5p, S 3p and I 5p. A shell may have gaps between its marks, so its centre is a mean and needn't be a level. Weight in a distant band can pull a mark far out, and the centre too."]}, "run_times": {"this_property": ["Our DFT code, r²SCAN+rVV10 single point with density of states (8 atoms, 7×7×7 k-mesh, 15×15×15 k-mesh for the density of states): 61 s on 16 vCPUs (Intel Xeon)."]}}